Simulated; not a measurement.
{"formula": "V4Cr2Ga3C3", "space_group": "C2/c", "property": "magnetic ground state among collinear orders", "method": {"name": "r²SCAN", "program": "dft", "known_error": "On metals of V to Ni other than oxides and halides in our tests, it told rightly whether a magnet has a net moment or is an antiferromagnet in 82 of 96, made strong magnets' net moments 14% too large on average, and gave moments to 13 of 22 that have no magnetic order. Its competing phases and elements may have used any of our builds. Put on one zero, their energies agreed within 0.13 meV per atom in nine of ten, but about one magnetic run in fifty ended in another state."}, "notes": ["The moments are spins alone, and a site's is that within a sphere whose radius is about 0.4 of its atom's shortest bond.", "A label such as V1 counts that element's sites, in the structure's order.", "r²SCAN puts the magnetic metals Cr, Fe and Co too low in energy beside many of their compounds, so one that has been made can seem unstable, most of all where that element is among its competing phases.", "Plain r²SCAN's moments in the antiferromagnetic metals that we tested were about right where the measured ones are large, but 1 to 2 μB too high where those are about 2 μB or less. Plain r²SCAN also gives moments, small or large, to many metals that have no magnetic order."], "caution": "Some of these results are doubtful; see the notes after them.", "values": {"magnetic_order": "antiferromagnetic", "kind_of_order_is_decided_in_this_method": true, "net_moment_μB_per_formula_unit": 0.0, "site_moments_μB": {"V1": [0.07, -0.07], "V2": [0.05, -0.05], "Cr": [1.7, -1.7], "Ga1": [0.04, -0.04], "Ga2": [0.04, -0.04]}, "list_of_orders": [{"order": "spins opposed in all of the Cr–Cr pairs at 2.79 Å, half at 4.07 Å and none at 4.13 Å", "energy_meV_per_magnetic_atom": -17.0}, {"order": "the ground state's order (spins opposed in all of the Cr–Cr pairs at 2.79 Å, all at 4.07 Å and none at 4.13 Å)", "energy_meV_per_magnetic_atom": -16.1}, {"order": "spins opposed in all of the Cr–Cr pairs at 2.79 Å, none at 4.07 Å and none at 4.13 Å", "energy_meV_per_magnetic_atom": -14.1}, {"order": "parallel spins", "energy_meV_per_magnetic_atom": 0}]}, "structure": {"cell": {"a": 8.785, "b": 5.074, "c": 12.959, "beta": 103.06}, "sites": [["V", "8f", 0.1115, 0.086, 0.0854], ["V", "8f", 0.223, 0.0822, 0.4148], ["Cr", "8f", 0.0533, 0.4176, 0.9137], ["Ga", "4e", 0, 0.9084, 0.25], ["Ga", "8f", 0.1623, 0.4207, 0.2506], ["C", "4c", 0.25, 0.25, 0], ["C", "8f", 0.084, 0.2476, 0.5]], "relaxed_in": "r²SCAN", "starting_structure": "a calculated one from the Open Quantum Materials Database"}, "ground_state": {"method": "r²SCAN", "program": "dft", "energy_above_hull_meV_per_atom": 25}, "notes_on_the_results": {"notes": ["By their coarse meshes of k-points, the list's energies can be several meV off.", "Spins are opposed in all of the Cr–Cr pairs at 2.74 Å. The spins form (001) layers 2.2 to 4.1 Å apart, two up and two down.", "This is the lowest state found from 17 collinear starts. The list's distances and energies, per Cr, are from rougher runs with fewer k-points, on the structure relaxed from parallel spins. With the two compared states relaxed and with the full k-points, this state lies 28 meV per Cr below parallel spins. The order that is lowest in the list has no final run to set against this one, so the pattern of the opposed spins is in doubt. The list leaves out further states, from +18.6 up."]}}